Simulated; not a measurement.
{"formula": "Y4Zn3Sn", "space_group": "R-3m", "property": "relaxed structure and formation energy", "method": {"name": "r²SCAN", "program": "dft", "known_error": "On alloys and other crystals with few anions or none in our tests, it missed measured formation enthalpies by 0.05 eV per atom and volumes by 1.5% on average. Its competing phases and elements may have used any of our builds. Put on one zero, their energies agreed within 0.13 meV per atom in nine of ten, but about one magnetic run in fifty ended in another state."}, "notes": ["A learned potential took the relaxation's first steps, and DFT finished it. No distortion of lower symmetry was looked for, except any that an order of spins or orbitals brings, so the crystal may be unstable against one.", "The values with spin–orbit coupling rest on a further run, with no atom moved. All the others leave it out.", "The hull is built from a list of measured and predicted phases of these elements, in the same method. Most of those were relaxed by a learned potential and then loosely by DFT, which in a few left the potential's cell as it was.", "In our tests the cohesive energies of 22 transition metals missed by 0.4 eV per atom on average, and a compound carries its elements' errors in proportion.", "The states at the Fermi level are averaged over about 0.1 eV.", "A label such as Y1 counts that element's sites, in the structure's order.", "The formation energy is relative to hcp Y (ferromagnetic in r²SCAN, unlike the real metal; the moments lower that metal by about 40 meV per Y atom), hcp Zn and grey Sn.", "Our list of phases has no other structure of this formula, so none was compared.", "r²SCAN puts grey tin, the reference for Sn, about 0.1 eV per atom too far below white tin, the metal (against the real difference in Mehl et al., arXiv:2010.07168). So a metal's formation energy can be about 0.1 eV too high for each Sn atom, as our fit to measured intermetallics also finds, with a wide scatter. That changes its energy above the hull only where elemental Sn is a competing phase."], "structure": {"cell": {"a": 5.095, "c": 25.252}, "sites": [["Y", "6c", 0, 0, 0.121], ["Y", "6c", 0, 0, 0.3716], ["Zn", "3a", 0, 0, 0], ["Zn", "6c", 0, 0, 0.2549], ["Sn", "3b", 0, 0, 0.5]], "relaxed_in": "r²SCAN", "before_relaxation": {"source": "a calculated one from the Alexandria database", "space_group": "R-3m", "cell": {"a": 5.119, "c": 25.342}, "sites": [["Y", "6c", 0, 0, 0.1212], ["Y", "6c", 0, 0, 0.3718], ["Zn", "3a", 0, 0, 0], ["Zn", "6c", 0, 0, 0.2544], ["Sn", "3b", 0, 0, 0.5]]}}, "values": {"formation_energy_eV_per_atom": -0.492, "energy_above_hull_meV_per_atom": 71, "cohesive_energy_eV_per_atom": 3.51, "band_gap_eV": 0.0, "states_at_fermi_level_per_eV_per_atom": 0.63, "unenhanced_sommerfeld_coefficient_mJ_per_K2_per_mol_of_atoms": 1.48, "density_g_per_cm3": 5.88, "volume_Å3_per_atom": 23.66, "magnetic_order": "none", "formation_energy_with_spin_orbit_eV_per_atom": -0.492, "band_gap_with_spin_orbit_eV": 0.0, "states_at_fermi_level_with_spin_orbit_per_eV_per_atom": 0.63, "dimensions_of_bonding": 3, "is_polar": false, "nearest_neighbours_Å": {"Y–Zn": 2.95, "Y–Sn": 3.16}, "neighbours": {"Y1": "5 Zn (1 at 3.06, 3 at 3.13 and 1 at 3.38 Å), 3 Sn at 3.16 Å and 6 Y (3 at 3.61 and 3 at 3.74 Å)", "Y2": "7 Zn (1 at 2.95, 3 at 3.10 and 3 at 3.11 Å), 1 Sn at 3.24 Å and 6 Y (3 at 3.52 and 3 at 3.61 Å)", "Zn1": "8 Y (2 at 3.06 and 6 at 3.10 Å)", "Zn2": "8 Y at 2.95 to 3.38 Å", "Sn": "8 Y (6 at 3.16 and 2 at 3.24 Å)"}, "shortest_distances_of_other_pairs_Å": {"Zn–Zn": 3.55, "Zn–Sn": 3.69}, "lowest_mixture_of_other_formulas": [{"formula": "YZn", "space_group": "Pm-3m", "share_of_atoms": 0.417, "formation_energy_eV_per_atom": -0.385, "structure_is_from": "the Materials Project"}, {"formula": "Y5Sn3", "space_group": "P6_3/mcm", "share_of_atoms": 0.333, "formation_energy_eV_per_atom": -0.866, "structure_is_from": "the Materials Project"}, {"formula": "YZn2", "space_group": "Imma", "share_of_atoms": 0.25, "formation_energy_eV_per_atom": -0.453, "structure_is_by_analogy": true}], "energy_above_that_mixture_meV_per_atom": 71}, "notes_on_the_results": {"notes": ["No lower state came from starting with parallel or opposed spins."]}, "run_times": {"relaxation_and_ground_state": ["The learned potential PET-MAD, first guess at the structure, which DFT may not use (8 atoms): 9 s on 4 vCPUs (AMD EPYC).", "r²SCAN single point, 11 runs: from 7 s (8 atoms, 196 k-points, light settings) to 18 s (16 atoms, 98 k-points, spin-polarised, light settings) on 4 vCPUs (AMD EPYC), summing to 2.5 min.", "r²SCAN relaxation (8 atoms, 242 k-points, 4 steps): 9 s on 16 vCPUs (AMD EPYC).", "r²SCAN single point with band energies (8 atoms, 256 k-points, bands at 150 k-points): 7 s on 16 vCPUs (AMD EPYC).", "r²SCAN single point with density of states (8 atoms, 108 k-points, 864-point k-mesh for the density of states): 15 s on 4 vCPUs (AMD EPYC).", "r²SCAN+SOC single point with density of states (8 atoms, 108 k-points, 864-point k-mesh for the density of states): 16 s on 16 vCPUs (AMD EPYC).", "Together these used 20 vCPU-minutes."]}}